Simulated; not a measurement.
{"formula": "PdAuZn", "space_group": "I4mm", "property": "optical response and colour of a metal", "method": {"name": "r²SCAN", "program": "dft", "known_error": "In our tests on 21 metals, its reflectance near 633 nm missed the measured one by 4 percentage points in the median, but by 19 to 28 in copper, TiN and AuAl₂, and in an earlier test by 38 in VN."}, "notes": ["The spectrum is that of independent particles, without local fields or spin–orbit coupling. The free electrons' damping isn't calculated, but taken as 0.1 eV. The transitions between bands are smeared by 0.1 eV, and their lifetimes, which would smooth peaks and dips, are left out.", "A reflectance is a flat surface's at normal incidence, and the colour is that of its mirror reflection in daylight. They and ε are means over polarisations. The film is free-standing and has that mean ε, and the sunlight is AM1.5G. The sphere is far smaller than the wavelength, and a value for a range is a mean over photon energy.", "r²SCAN puts the filled d bands of Au too high, so any transitions from them begin too low, in a true metal by some tenths of an eV.", "The lowest plasmon is taken as the first energy at which ε₁ rises through zero with an ε₂ under 2, or under 5 if that zero is sharp."], "values": {"unscreened_plasma_energy_of_free_electrons_eV": 7.07, "least_unscreened_plasma_energy_over_polarisations_eV": 6.87, "polarisation_of_plasmon_and_onset": "none, as they are those of the mean ε", "lowest_plasmon_eV": null, "interband_onset_eV": null, "reflectance_percent": {"450 nm": 55, "550 nm": 63, "633 nm": 73, "650 nm": 75}, "permittivity_at_633_nm": {"ε1": -12, "ε2": 8.8}, "interband_ε2": {"0.5 eV": 86, "0.75 eV": 49, "1 eV": 31, "1.25 eV": 20, "1.5 eV": 13, "2 eV": 8.1, "3 eV": 6.5, "5 eV": 5.2}, "plasmonic_quality_−ε1/ε2_at_633_nm": 1.3, "colour_CIELAB": {"L*": 84, "a*": 3, "b*": 8, "C*": 9}, "sunlight_absorbed_by_an_opaque_piece_percent": 26, "daylight_through_a_10_nm_film_percent": 38, "width_of_hyperbolic_range_eV": 0.0, "absorption_of_a_small_sphere_in_water_um2_per_um3": {"400 to 700 nm": 28, "700 to 1350 nm": 2.9}, "mean_interband_ε2_from_800_to_2500_nm": 37}, "structure": {"cell": {"a": 2.99, "c": 10.2}, "sites": [["Pd", "2a", 0, 0, 0], ["Au", "2a", 0, 0, 0.3095], ["Zn", "2a", 0, 0, 0.6452]], "relaxed_in": "r²SCAN", "starting_structure": "a calculated one from the Alexandria database"}, "ground_state": {"method": "r²SCAN", "program": "dft", "energy_above_hull_meV_per_atom": 44, "magnetic_order": "none"}, "notes_on_the_results": {"notes": ["The free electrons' plasma energy is 7.07 eV (6.9 across c and 7.4 along c). The mean ε₁ first rises through zero at 3.93 eV, but with an ε₂ of 6.7 that is too damped to count as a plasmon. The mean ε has no plasmon up to 24 eV.", "Up to 8 eV, the mean ε₂ of the transitions between bands has a local peak of 85 at 0.6 eV. It is already over 1 at 0.3 eV, the lowest energy that is looked at, so no onset is given.", "At 633 nm, depending on the polarisation, it reflects 70% across c and 79% along c, a contrast of 9 points.", "The absorption of a small sphere of it in water has no strong, clear peak between 0.5 and 5 eV, but rises to 79 μm² per μm³ by 5 eV. The sphere's plasmon needs ε₁ near −3.5 and a small ε₂.", "From 3.85 eV to 4.38 eV, ε₁ is negative for one polarisation and positive for another, and that is the widest of several such stretches. But to count as hyperbolic it has to be larger in size than ε₂ in both, and no such range is 0.05 eV wide. Within that stretch it comes nearest at 4.04 eV, where ε is 0.59 + 6.5i across c and −1.0 + 7.9i along c."]}, "run_times": {"this_property": ["r²SCAN single point with independent-particle optics (3 atoms, 1,200 k-points, 300-point k-mesh for the optics, 46 bands, k·p interpolation between the k-points): 18 s on 4 vCPUs (AMD EPYC)."]}}